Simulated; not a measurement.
{"formula": "Mn4AlGe", "space_group": "Pmc2_1", "property": "magnetic moments under pressure", "method": {"name": "r²SCAN, from cells of slightly less and more volume with the shape and atoms relaxed, at 0 K", "program": "dft", "known_error": "In our tests of r²SCAN on three strongly magnetic metals, the net moment's fall with pressure was within 12% of the measured one in two of them, but three times too small in YFe₂, and in 29 crystals whose d ln m/d ln V was 1 or more, another meta-GGA found no magnetic order in half, and typically differed by a factor of two in the rest."}, "notes": ["r²SCAN can give V, Cr or Mn moments that are too large, or that the real metal lacks, and may then make it far too soft. In one test, on ten metals in which a third or more of the atoms were of those elements and had at least 1 μB, three bulk moduli were 24 to 43% below the measured ones, and the rest within 18%.", "The remaining notes are on the crystal's structure and ground state.", "r²SCAN can give a metal moments that are too large, or that the real one lacks, and can choose the wrong order.", "r²SCAN's large moments on Mn made several metals' volumes over 5% too large in our tests."], "structure": {"cell": {"a": 3.874, "b": 8.13, "c": 5.394}, "sites": [["Mn", "2a", 0, -0.0006, 0], ["Mn", "2a", 0, 0.3325, 0.4631], ["Mn", "2b", 0.5, 0.1778, 0.7403], ["Mn", "2b", 0.5, 0.4849, 0.2096], ["Al", "2a", 0, 0.342, 0.9415], ["Ge", "2b", 0.5, 0.159, 0.2376]], "relaxed_in": "r²SCAN", "starting_structure": "a guess, made by putting other elements into another crystal's structure, and relaxing or resizing it with learned potentials"}, "values": {"log_moment_slope_with_log_volume": 0.9, "hydrostatic_bulk_modulus_GPa": 80.6}, "ground_state": {"method": "r²SCAN", "program": "dft", "energy_above_hull_meV_per_atom": 39, "magnetic_order": "antiferromagnetic"}, "notes_on_the_results": {"notes": ["With 2% less and more volume (steps of 0.02 in ln V), and the shape and atoms relaxed, in the same magnetic order, the pressure changes by +1.68 and −1.55 GPa, which is a bulk modulus of 80.6 GPa. Each 1% of volume changes a by 0.34%, b by 0.34% and c by 0.32%.", "The integral of the spin density's size, which is 2.49 μB per atom, changes by −1.83% when squeezed and by +1.75% when stretched, so d ln m/d ln V is 0.90."]}, "run_times": {"this_property": ["r²SCAN relaxation in a fixed cell, 6 runs (12 atoms, 528 k-points, spin-polarised): from 37 s (1 step) to 2.5 min (4 steps) on 16 vCPUs (Intel Xeon), summing to 10 min."]}}